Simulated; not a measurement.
{"formula": "BaYCuTe3", "space_group": "Cmcm", "property": "point defect", "of": {"defect": "N on Te's site", "site": ["Te", "4c", 0, 0.9306, 0.25]}, "method": {"name": "r²SCAN+rVV10 supercell at one k-point, searched from several starting structures in PBEsol, corrected for its size, and set against HSE06's band edges", "program": "VASP 6.6.1, with our DFT code for the band edges and the permittivity, and pydefect 0.10.1 for the correction", "known_error": "Twenty-four acceptors' levels were 0.26 eV from measured ones on average, and mostly too deep; formation energies were 0.5 eV off for Schottky and Frenkel pairs, nearly all in halides, and a like calculation of neutral oxygen vacancies was 0.8 eV off."}, "notes": ["Charges from +1 to −1 were calculated, in a supercell of 48 atoms whose images lie 9.9 Å apart. There, at one mean-value k-point, away from Γ, VASP relaxed twelve defect structures with PBEsol, and then, with r²SCAN+rVV10, the best at each charge that the defect held. A relaxation stops, often at its first step in the second functional, once it is predicted to gain under 4 meV more in the first or 8 meV in the second, and that gain is counted. One that runs out of steps may have up to 50 meV left. The size correction (after Kumagai and Oba) uses a static permittivity of 13.5 to 17.6 by axis. Of two sites it is on the one that is lowest at a charge of −1, by 0.05 eV in PBEsol. Its other charges were started only there, and on another site its levels may differ.", "N₂ is taken as no richer than at 1000 K and 1 bar, and all else is at 0 K.", "Only the nearest neighbours are listed, so longer bonds may be left out.", "The remaining notes are on the crystal's structure and ground state.", "r²SCAN+rVV10 puts Cu's and Ag's filled d levels too high, so such a compound's gap is typically 0.6 to 1.1 eV too narrow, and can close.", "With spin–orbit coupling a gap in r²SCAN+rVV10 is usually too narrow, so it needn't be nearer the real one than the gap without."], "caution": "Some of these results are doubtful; see the notes after them.", "values": {"host_band_gap_eV": 1.16, "stable_charges": [0, -1], "transition_levels": [{"charges": "0/-1", "above_valence_band_eV": 0.02, "below_conduction_band_eV": 1.14, "kind": "shallow acceptor"}], "formation_energy_with_fermi_level_at_valence_band_top_eV": {"0": 2.71, "-1": 2.73}, "formation_energy_with_fermi_level_in_mid_gap_eV": 2.15, "growth_for_these_energies": {"favours_the_defect": "most", "chemical_potentials_from_elements_at_0_K_eV": {"N": -1.03, "Te": -0.61}, "in_equilibrium_with": ["elemental Cu", "N₂ gas at 1000 K and 1 bar", "solid BaTe from the Materials Project", "solid BaY₂Te₄ from the Materials Project"]}}, "structure": {"cell": {"a": 4.41, "b": 14.79, "c": 11.355}, "sites": [["Ba", "4c", 0, 0.2507, 0.25], ["Y", "4a", 0, 0, 0], ["Cu", "4c", 0, 0.5334, 0.25], ["Te", "4c", 0, 0.9306, 0.25], ["Te", "8f", 0, 0.3625, 0.5613]], "relaxed_in": "r²SCAN+rVV10", "starting_structure": "a measured one from the Crystallography Open Database"}, "ground_state": {"method": "r²SCAN+rVV10", "program": "our DFT code", "energy_above_hull_meV_per_atom": 0, "magnetic_order": "none"}, "notes_on_the_results": {"notes": ["Aligned by the mean electrostatic potential, HSE06's valence-band top lies 0.36 eV below r²SCAN+rVV10's, and its conduction-band bottom 0.06 eV above r²SCAN+rVV10's, whose gap is 0.74 eV with the supercell's settings. These values leave out spin–orbit coupling, which narrows the ground state's gap by 0.19 eV. Unless it is said below, a deep level stays put while those edges move, so its depth changes by that edge's shift.", "The level (0/−1) is shallow: no deeper state of its hole was found by a search that began in PBEsol, and a hydrogen-like model with a calculated band mass of 0.41 free-electron masses binds it by roughly 0.023 eV.", "At a charge of −1, it has 1 Cu at 2.09 Å, 2 Y at 2.18 Å and 1 Ba at 2.87 Å, where Te had 2 Cu at 2.68 Å, 2 Y at 3.02 Å and 2 Ba at 3.46 Å (of which 1 Ba is now 3.73 Å away and 1 Cu is now 3.69 Å away), and lies 0.4 Å off the site, and 2 Y atoms have moved 0.8 Å towards the defect's site.", "With the Fermi level at the valence-band top, the formation energy is 4.14 eV at a charge of +1. By these runs that charge is never stable, and in a larger cell the defect may not keep it."]}, "run_times": {"this_property": ["Our DFT code, r²SCAN single point, 2 runs (12 atoms): 10 s (24 k-points) and 18 s (120 k-points) on 4 vCPUs (AMD EPYC).", "Our DFT code, r²SCAN single point with band energies (12 atoms, 80 k-points, bands at 82 k-points): 15 s on 16 vCPUs (AMD EPYC).", "Our DFT code, r²SCAN single point with band energies (12 atoms, 80 k-points, bands at 17 k-points): 11 s on 4 vCPUs (AMD EPYC).", "Our DFT code, HSE06 single point with band energies (12 atoms, 48 k-points, bands at 1 k-point): 3.0 min on 16 vCPUs (AMD EPYC).", "Our DFT code, HSE06 single point (12 atoms, 48 k-points): 2.6 min on 16 vCPUs (AMD EPYC).", "Our DFT code, r²SCAN single point with band energies (12 atoms, 81 k-points, bands at 4 k-points): 20 s on 4 vCPUs (AMD EPYC).", "Our DFT code, r²SCAN DFPT Γ-point phonons, permittivity and Born charges with their ground state (12 atoms, 80 k-points, 605-point k-mesh for the density and further k-points of its own for the field's response): 2.7 min on 16 vCPUs (AMD EPYC).", "pydefect, finite-size charge corrections, 11 runs: 2 to 3 s each on 4 vCPUs (AMD EPYC), summing to 26 s.", "Its runs, timed or not, include those on the perfect crystal, and any on an element, but not those behind its hull of competing phases."]}}